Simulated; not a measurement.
{"step": "Ru(C6H6)(chd)* → Ru(cyclo[CH2CHCHCHCHCH])(C6H6)* + H*", "covered_by": "CO*, 10 in the cell, or 5.9 a nm²", "abbreviations": {"chd": "1,3-cyclohexadiene, C6H8", "C6H6": "benzene, C6H6"}, "face": "Ru(10-15)", "about": "Part of a network of reactions for the thermal atomic layer deposition of Ru on itself. The slab was cut from the crystal at rev-vdW-DF2's lattice (a = 2.711, c = 4.276 Å), and is 7.2 Å thick, with its lowest 50% of atoms held. It has narrow (0001) terraces, between steps of both close-packed sorts. In rev-vdW-DF2's tests of this slab with Cl, CO and an adatom, a finer k-mesh than the energies' moved an energy of adsorption by up to 0.01 eV (0.6%), a wider cell (where the site was the same) by 0.01 eV (0.6%), and more held layers by 0.13 eV (7.0%), where the percentages are of those energies' mean size.", "method": "Plane-wave PAW DFT in our DFT code. rev-vdW-DF2 made the structures and vibrations, from starts that learned potentials proposed, and r²SCAN+rVV10, optB88-vdW and RPBE are single points on those structures. optB88-vdW is close kin to rev-vdW-DF2, so their agreement shows little. RPBE has no dispersion, so it binds large fragments too weakly, to the slab and to each other. A star marks what is adsorbed. Energies are electronic, with no zero-point energy unless they say so. PET-MAD ran with D3 dispersion. The slab is Ru100, with its lowest 50 atoms held, in a cell of 1.69 nm² by 25 Å, with a dipole correction. Its k-mesh is 2×2 shifted for structures and 2×2 shifted for energies, which are extrapolated from a Gaussian smearing of 0.2 eV. Each energy had a search for lower electronic states. rev-vdW-DF2's also tested for a magnet, and the other methods have spin only where it found one. In a bond or a structure the slab's atoms are marked (s) and the layer's (l), and z is from the slab's highest atom under the layer alone. Atoms count as bonded within 1.22 times the sum of their covalent radii plus 0.1 Å, and hollows of different stacking aren't told apart. Wavenumbers are with the slab held still, so by the reduced mass the stretch of a bond to one of its atoms is too low, by up to about half where that atom is much the lighter. The layer is held still too, so the stretch of a heavy atom's bond to one of its light atoms can be several times too low. The layer's copies are spectators, and whatever the equation names is added to them. Every structure has that same count, which stay whole on the slab but are arranged anew, and its energy is taken against the layer alone, as its own search arranged it, which needn't be the lowest way. What is added can squeeze the spectators into the rest of a small cell, which can cost more than on a wide face at this coverage. Only a metal atom that is added, bare or in a complex, may bond to spectators, and not if one of its ligands is their like. Any other bond to one counts as another species, and so as another step. Whether such a layer would form, or last at a process's temperature, isn't tested here. Each reactant and product is at its lowest found, in a cell of its own with the whole layer. But Ru(C6H6)(chd)* was sought by landing the free molecule, so a lower form may lie behind a barrier. A path may pass through such a form, and the values still count from the given one.", "the_layer_alone_in_rev-vdW-DF2": {"copies_by_their_bonds": {"C to 2 Ru": 10}}, "search": "The learned potential PET-MAD began 18 scans and 40 guesses with the bonds half made, tried tops in 160 further arrangements of the spectators, and refined the lowest. DFT tried 1 of its lowest paths, and a lower one may exist. Moves between sites, of the spectators too, are taken to be faster than the step.", "known_errors": ["Against 15 barriers of small molecules on Ru, Rh, Ir and NiAl, derived from measurements (three are those of functionals that match molecular beams, one of them RPBE), the mean absolute error was 0.41 eV (46% of the mean size) in rev-vdW-DF2, 0.50 (55%) in r²SCAN+rVV10, 0.35 (39%) in optB88-vdW and 0.16 (18%) in RPBE. On average rev-vdW-DF2 put the 7 from the gas 0.56 eV (77%) too low, the 5 splittings on the surface 0.29 eV (31%) too low and the 3 recombinations 0.28 eV (22%) too high. In rev-vdW-DF2, 29 differences between them of over 0.2 eV (0.87 on average) were 58% off, and 86% had the right sign. So rev-vdW-DF2 missed our pass mark (0.2 eV and 25%, with differences under 50% off and 85% right in sign). RPBE met it. Trends between faces are barely tested. No measured case had a halogen, a precursor or a large ligand, or was on Mo or a silicide.", "In all 26 whole reactions that were checked against tabulated enthalpies (of metal halides, carbonyls and RuO₄), all four methods put the way from the gaseous precursor to the film too far uphill, by a mean 1.6 to 1.9 eV a molecule (47% to 57% of the mean size). Their spread doesn't show this error, and how it's shared among the steps is unknown.", "That check is of clean faces. Among spectators only two values were checked, water's binding among O on Ru and CO's barrier to burning among O on Rh (with 0.44 of a layer, against the measured 0.5), and the mean absolute error was 0.18 eV (20% of the mean size) in rev-vdW-DF2, 0.33 (37%) in r²SCAN+rVV10, 0.18 (21%) in optB88-vdW and 0.27 (30%) in RPBE. These are too few for a pass.", "A lower arrangement may exist. A fragment that is no step's reactant has seldom had such a start.", "Of 161 random states and tops on covered faces, a search twice as long from another seed found one lower by over 0.1 eV for 29 (18%), by 1.12 eV at most, and only a higher one for 25. It found one for 1 of the 2 that had none.", "In 14 random cases with no spin in the narrower cells, VASP's r²SCAN+rVV10 gave the saddles' heights over their two ends within 0.008 eV of this program's on average (1.0% of their mean size), and 0.04 eV at worst."], "outcome": "The top is a saddle that was converged on DFT's forces, with a negative curvature along its mode. DFT relaxations from its two sides gave the structures before and after it. Those could stop at 0.05 eV/Å, so either may be a shelf and no true minimum.", "top_above_the_reactants_eV": {"covered": {"rev-vdW-DF2": 0.5, "r²SCAN+rVV10": 0.55, "optB88-vdW": 0.62, "RPBE": 0.98, "range": "0.48 eV, 72% of their mean size (0.12 eV without RPBE)"}, "clean": {"rev-vdW-DF2": 0.42, "r²SCAN+rVV10": 0.41, "optB88-vdW": 0.45, "RPBE": 0.61}}, "top_above_the_free_molecule_eV": {"covered": {"rev-vdW-DF2": -3.44, "r²SCAN+rVV10": -4.05, "optB88-vdW": -3.23, "RPBE": 0.92, "range": "4.97 eV, 171% of their mean size (0.82 eV without RPBE)", "signs": "differ, but only by RPBE's"}, "clean": {"rev-vdW-DF2": -3.66, "r²SCAN+rVV10": -4.27, "optB88-vdW": -3.34, "RPBE": -0.41}}, "rise_of_the_top_from_the_clean_face_eV": {"rev-vdW-DF2": 0.22, "r²SCAN+rVV10": 0.22, "optB88-vdW": 0.11, "RPBE": 1.33, "range": "1.22 eV, 260% of their mean size (0.11 eV without RPBE)", "signs": "agree"}, "rates": {"about": "By transition-state theory, at kT/h over the highest in free energy of the top and the two sides, with no tunnelling, diffusion or count of equivalent paths. Where two fragments meet, a constant is per site, and is to be multiplied by both coverages. The adsorbate's atoms vibrate harmonically on a rigid slab, with imaginary modes and those under 50 cm⁻¹ raised to that, which understates the entropy of what is loosely bound. They leave out the layer's own vibrations and the entropy of its arrangements. The products apart have no energy here, so no rise to them is counted.", "°C": [200, 300, 400], "forward": {"rev-vdW-DF2_zero_point_change_to_the_top_eV": -0.12, "rev-vdW-DF2_prefactor_over_the_top_at_300_°C_per_s": "3.3e+12", "log10_rate_constant_per_s": {"rev-vdW-DF2": [8.4, 9.2, 9.7], "r²SCAN+rVV10": [7.8, 8.7, 9.3], "optB88-vdW": [7.2, 8.1, 8.8], "RPBE": [3.2, 4.9, 6.1], "range": [5.2, 4.3, 3.6], "range_without_RPBE": [1.2, 1.1, 0.9]}}, "from_the_gas": {"about": "Of an ideal gas that is trapped at every collision, and then either leaves or takes this step, on 15 sites a nm². It assumes a free way to where the path begins, which may be a ready hole in the layer, so the real chance may be orders of magnitude lower.", "collisions_per_site_and_s_at_10_Pa": [5000.0, 4600.0, 4200.0], "log10_chance_per_collision_if_the_way_in_is_free": {"rev-vdW-DF2": [0.0, 0.0, 0.0], "r²SCAN+rVV10": [0.0, 0.0, 0.0], "optB88-vdW": [0.0, 0.0, 0.0], "RPBE": [-14.6, -13.1, -12.0], "range": [14.6, 13.1, 12.0], "range_without_RPBE": [0.0, 0.0, 0.0]}}}, "in_rev-vdW-DF2": {"apart": {"Ru(C6H6)(chd)*": "Ru to 5 Ru; C to 2 Ru (×2); H to 1 Ru; C to 1 Ru (×4)", "H*": "H to 3 Ru"}, "along_the_path": {"before": {"eV_against_the_top_on_the_structures_mesh": -0.3, "parting_C11–H13_Å": 1.17, "bonded": "Ru to 5 Ru; C to 1 Ru (×4); H to 1 Ru (×2); C to 2 Ru (×2)"}, "top": {"eV_against_the_top_on_the_structures_mesh": 0.0, "parting_C11–H13_Å": 1.65, "bonded": "Ru to 5 Ru; C to 1 Ru (×4); H to 1 Ru (×2); C to 2 Ru (×2)"}, "after": {"eV_against_the_top_on_the_structures_mesh": -0.56, "parting_C11–H13_Å": 2.79, "bonded": "Ru to 5 Ru; C to 1 Ru (×5); H to 3 Ru; C to 2 Ru; H to 1 Ru; C to 3 Ru"}}, "at_the_top": {"bonds_to_the_slab_Å": {"Ru1–Ru(s)": [2.66, 2.68, 2.72, 2.74, 2.75], "C11–Ru(s)": [2.27], "H13–Ru(s)": [1.66], "C14–Ru(s)": [2.15, 2.45], "H15–Ru(s)": [1.94], "C16–Ru(s)": [2.2], "C18–Ru(s)": [2.38, 2.45], "C20–Ru(s)": [2.21], "C22–Ru(s)": [2.18]}, "own_bonds_Å": {"Ru1–C2": 2.27, "Ru1–C4": 2.22, "C2–C4": 1.42, "Ru1–C6": 2.38, "C4–C6": 1.4, "C6–C8": 1.5, "C8–C11": 1.51, "C2–C14": 1.47, "C11–C14": 1.45, "C16–C18": 1.46, "C18–C20": 1.47, "C20–C22": 1.43, "Ru1–C24": 2.4, "C22–C24": 1.46, "Ru1–C26": 2.21, "C16–C26": 1.45, "C24–C26": 1.45}, "bader_charge_e": -0.2, "bader_charges_e": {"Ru1": 0.32, "C2": -0.1, "C4": -0.07, "C6": -0.09, "C8": 0.06, "C11": -0.06, "C14": -0.17, "C16": -0.11, "C18": -0.17, "C20": -0.1, "C22": -0.12, "C24": -0.15, "C26": -0.1}, "work_function_eV": {"the_layer_alone": 6.59, "with_it": 5.45}, "wavenumbers_cm-1": "825i 83 108 116 129 144 154 166 200 206 216 246 262 269 320 328 346 395 457 465 518 522 540 549 557 584 606 711 764 781 791 827 839 840 851 854 862 891 898 916 949 961 968 974 999 1046 1059 1090 1133 1147 1153 1160 1178 1179 1245 1268 1286 1307 1319 1326 1348 1366 1373 1395 1409 1417 1488 1872 2565 2602 2848 2867 2949 3018 3040 3046 3055 3058 3091 3106 3106", "to_the_nearest_spectators_Å": ["H5–O(l) 2.22", "H15–C(l) 2.26", "H12–O(l) 2.31"], "structure_Å": "Ru1 0.00 0.00 0.71; C2 0.79 -2.03 1.34; H3 0.46 -3.00 0.93; C4 0.00 -1.47 2.38; H5 -0.99 -1.85 2.62; C6 0.54 -0.34 3.00; H7 -0.10 0.18 3.72; C8 2.01 -0.11 3.18; H9 2.31 -0.58 4.14; H10 2.24 0.96 3.30; C11 2.84 -0.75 2.09; H12 3.88 -0.90 2.38; H13 3.05 0.64 1.22; C14 2.25 -1.81 1.31; H15 2.79 -2.81 1.31; C16 -2.65 1.86 1.18; H17 -3.56 1.57 1.71; C18 -2.66 3.25 0.71; H19 -3.64 3.76 0.95; C20 -1.56 4.12 1.14; H21 -1.89 5.09 1.53; C22 -0.35 3.55 1.64; H23 0.24 4.14 2.36; C24 -0.24 2.10 1.84; H25 0.46 1.88 2.64; C26 -1.45 1.30 1.76; H27 -1.68 0.62 2.58; Ru(s) -0.62 1.13 -1.61; Ru(s) 0.66 -1.28 -1.62; Ru(s) -1.91 -1.12 -0.86; Ru(s) 1.28 2.17 -0.20; Ru(s) 2.62 -0.24 -0.11; Ru(s) 3.99 -2.63 -0.20; Ru(s) -3.21 1.24 -0.86; Ru(s) -1.93 3.53 -1.54; Ru(s) -4.47 3.64 -0.89; Ru(s) 0.11 4.59 -0.22; O(l) -3.21 -1.74 2.60; C(l) 4.72 -3.98 1.45; O(l) 5.82 0.29 1.99"}}, "notes": ["On the clean face, the reactants are still whole on both sides of the saddle, so it only changes how they're bound."], "doubts": ["The barrier to getting through the layer from the gas has no estimate here, and may be what limits this step.", "Some of these results are doubtful; see the notes after them."], "notes_on_the_results": {"doubts": ["Ru(C6H6)(chd)* has a ring that lies on the surface, and holds its Ru by only one carbon, so it's well on the way to splitting.", "Ru(C6H6)(chd)* on the clean face has a ring that lies on the slab, and holds its Ru by only one carbon, so it's well on the way to splitting.", "In rev-vdW-DF2 2 of 4 starts of Ru(C6H6)(chd)* on the clean face didn't stay as they were. The lowest of those became Ru(chd)* + C6H6*, 0.92 eV below the given state, which may be short-lived."]}, "run_times": ["a search for a fragment's layers with the learned potential PET-MAD (170 atoms): 7,143 s on 16 vCPUs (AMD EPYC).", "anneals by molecular dynamics, and relaxations with a learned potential, and not DFT (120 atoms): 60 s on one shared H100.", "relaxations with a learned potential, and not DFT (120 atoms): 2 s on one shared H100.", "rev-vdW-DF2 relaxation of a slab in our DFT code, 4 runs (120 atoms): 551 to 918 s each on 16 vCPUs (AMD EPYC, Intel Xeon).", "rev-vdW-DF2 single point on a slab in our DFT code, with a search for lower electronic states, 3 runs (120 to 147 atoms): 83 to 1,564 s each on 16 vCPUs (Intel Xeon).", "a search for a fragment's poses with the learned potential PET-MAD (127 atoms): 1,795 s on 16 vCPUs (AMD EPYC).", "a search for a step's saddles with the learned potential PET-MAD, 2 runs (127 to 147 atoms): 2,186 to 4,021 s each on 16 vCPUs (AMD EPYC).", "a search for a fragment's poses among spectators with the learned potential PET-MAD (147 atoms): 2,793 s on 16 vCPUs (AMD EPYC).", "rev-vdW-DF2 search for a saddle and its ends in our DFT code, with the learned potential PET-MAD choosing the steps (147 atoms): 1,233 s on 16 vCPUs (AMD EPYC).", "r²SCAN+rVV10 single point on a slab in our DFT code, with a search for lower electronic states, 2 runs (120 to 147 atoms): 626 to 1,995 s each on 16 vCPUs (Intel Xeon).", "optB88-vdW single point on a slab in our DFT code, with a search for lower electronic states, 2 runs (120 to 147 atoms): 185 to 231 s each on 16 vCPUs (Intel Xeon).", "RPBE single point on a slab in our DFT code, with a search for lower electronic states, 2 runs (120 to 147 atoms): 59 to 93 s each on 16 vCPUs (AMD EPYC, Intel Xeon).", "rev-vdW-DF2 force constants of an adsorbate by finite differences in our DFT code, 5 runs (147 atoms): 1,138 to 2,412 s each on 16 vCPUs (AMD EPYC, Intel Xeon)."]}